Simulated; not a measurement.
{"formula": "Cs2Rb3KF6", "space_group": "C2/m", "property": "spin–orbit splittings at the band edges", "method": {"name": "r²SCAN with spin–orbit coupling", "program": "dft", "known_error": "In our tests on 11 semiconductors with no atom heavier than tellurium, r²SCAN's split-off energies were typically 5% under the measured ones (in Carrier and Wei, arXiv:cond-mat/0403409), while its gaps are usually too narrow, and its spin splittings have had only one test against measurement (Sakano et al., arXiv:1205.3005)."}, "notes": ["The bands, and so the gap, were made self-consistent with spin–orbit coupling, with no atom moved.", "The crystal has an inversion, which with time reversal keeps every level twofold, so no band's spins are split.", "Coordinates of k are in the reciprocal axes of the conventional cell.", "The remaining notes are on the crystal's structure and ground state.", "The gap of a halide in r²SCAN is typically 25 to 35% too narrow, by our tests."], "values": {"r²SCAN_gap_without_the_coupling_eV": 6.23, "r²SCAN_gap_with_the_coupling_eV": 6.21, "valence_top_at": "zone-boundary point k = (0.5, 0.5, 0)", "conduction_bottom_at": "Γ", "valence_spin_splitting_meV": 0, "valence_spin_splitting_coefficient_α_eV_Å": 0, "conduction_spin_splitting_meV": 0, "conduction_spin_splitting_coefficient_α_eV_Å": 0}, "structure": {"cell": {"a": 17.628, "b": 4.041, "c": 8.115, "beta": 103.15}, "sites": [["Cs", "4i", 0.3344, 0, 0.1704], ["Rb", "2a", 0, 0, 0], ["Rb", "4i", 0.3348, 0, 0.6631], ["K", "2c", 0, 0, 0.5], ["F", "4i", 0.1602, 0, 0.5682], ["F", "4i", 0.1609, 0, 0.095], ["F", "4i", 0.4966, 0, 0.7363]], "relaxed_in": "r²SCAN", "starting_structure": "a calculated one from the Alexandria database"}, "ground_state": {"method": "r²SCAN", "program": "dft", "energy_above_hull_meV_per_atom": 16, "magnetic_order": "none"}, "notes_on_the_results": {"notes": ["Without the coupling, neither edge is a threefold level that lies clear of the other bands, so no split-off energy is given."]}, "run_times": {"this_property": ["r²SCAN+SOC single point with band energies (12 atoms, 36 k-points, with a search for the band edges over many further k-points): 15 s on 16 vCPUs (Intel Xeon)."]}}